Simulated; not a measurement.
{"formula": "Ag2CuBr2Cl", "space_group": "Cmc2_1", "property": "effective masses", "method": {"name": "r²SCAN+rVV10 without spin–orbit coupling or phonons, as the bare bands' conductivity masses, averaged over each edge's carriers at 300 K", "program": "The DFT code and BoltzTraP2 26.3.1"}, "notes": ["A carrier's mass is the harmonic mean over directions.", "The distance to the next band is the least at one k-point, among the states within 0.1 eV of the edge.", "Coordinates of k are in the reciprocal axes of the conventional cell.", "The remaining notes are on the crystal's structure and ground state.", "r²SCAN binds monovalent Cu in halides too weakly against divalent Cu and the metal, by 0.3 to 0.5 eV for each Cu atom in our tests against measurement. So it makes the real CuCl, CuBr and CuI unstable, and halides with less Cu too stable.", "r²SCAN+rVV10 puts Cu's and Ag's filled d levels too high, so such a compound's gap is typically 1 to 2 eV too narrow, and can close."], "caution": "Some of these results are doubtful; see the notes after them.", "values": {"electron_mass_mₑ": 0.33, "electron_masses_by_direction_mₑ": {"along b": 0.26, "along c": 0.33, "along a": 0.43}, "electron_density_of_states_mass_mₑ": 0.34, "effective_density_of_conduction_states_at_300_K_per_cm3": 4.9e+18, "conduction_bottom_at": "Γ", "distance_to_the_next_conduction_band_eV": 1.85, "hole_mass_mₑ": 4.0, "hole_masses_by_direction_mₑ": {"along a": 3.0, "along c": 3.7, "along b": 6.7}, "hole_density_of_states_mass_mₑ": 6.8, "effective_density_of_valence_states_at_300_K_per_cm3": 4.4e+20, "valence_top_at": "near k = (1, 0.25, 0)", "distance_to_the_next_valence_band_eV": 0.25}, "structure": {"cell": {"a": 14.43, "b": 6.642, "c": 5.668}, "sites": [["Ag", "8b", 0.1637, 0.086, 0], ["Cu", "4a", 0, 0.4369, 0.4489], ["Br", "8b", 0.1561, 0.3067, 0.589], ["Cl", "4a", 0, 0.2461, 0.1049]], "relaxed_in": "r²SCAN+rVV10", "starting_structure": "a calculated one from the Alexandria database"}, "ground_state": {"method": "r²SCAN+rVV10", "program": "dft", "energy_above_hull_meV_per_atom": 57, "magnetic_order": "none"}, "notes_on_the_results": {"notes": ["HSE06 puts the valence top near k = (0.67, 0, 0), so the holes' masses may differ from these.", "The gap of these bands, 0.68 eV, is well under HSE06's with spin–orbit coupling, 1.79, so a light band's mass is probably too light.", "The remaining notes are on the crystal's structure and ground state.", "The crystal's relaxation moved far from the starting structure."], "on_the_method": {"known_error": "We have no test on bands as narrow as its holes', whose masses depend strongly on the functional, and whose real carriers often hop as small polarons."}}, "run_times": {"this_property": ["r²SCAN+rVV10 single point with band energies, 6 runs (12 atoms, 96 k-points): from 8 s (bands at 88 k-points) to 44 s (bands at 228 k-points) on 16 vCPUs, summing to 2.4 min.", "BoltzTraP2, band interpolation and Boltzmann transport (12 atoms, 3 bands, 553 irreducible k-points): 15 s on 4 vCPUs (Intel Xeon).", "Together these used 39 vCPU-minutes."]}}